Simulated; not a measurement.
{"formula": "Y8GaTe4S3", "space_group": "R-3m", "property": "relaxed structure and formation energy", "method": {"name": "r²SCAN+rVV10", "program": "dft"}, "notes": ["A learned potential took the relaxation's first steps, and DFT finished it. No distortion of lower symmetry was looked for, except any that an order of spins or orbitals brings, so the crystal may be unstable against one.", "The values with spin–orbit coupling rest on a further run, with no atom moved. All the others leave it out.", "The hull is built from a list of measured and predicted phases of these elements, in the same method. Most of those were relaxed by a learned potential and then loosely by DFT, which in a few left the potential's cell as it was.", "In our tests the cohesive energies of 22 transition metals missed by 0.4 eV per atom on average, and a compound carries its elements' errors in proportion.", "The states at the Fermi level are averaged over about 0.1 eV.", "A label such as Y1 counts that element's sites, in the structure's order.", "Our list of phases has no other structure of this formula, so none was compared."], "structure": {"cell": {"a": 8.205, "c": 20.969}, "sites": [["Y", "6c", 0, 0, 0.2649], ["Y", "18h", 0.1669, 0.8331, 0.5955], ["Ga", "3a", 0, 0, 0], ["Te", "3b", 0, 0, 0.5], ["Te", "9d", 0.5, 0, 0.5], ["S", "9e", 0.5, 0, 0]], "relaxed_in": "r²SCAN+rVV10", "before_relaxation": {"source": "a calculated one from the Alexandria database", "space_group": "R-3m", "cell": {"a": 8.236, "c": 21.168}, "sites": [["Y", "6c", 0, 0, 0.2651], ["Y", "18h", 0.1663, 0.8337, 0.5957], ["Ga", "3a", 0, 0, 0], ["Te", "3b", 0, 0, 0.5], ["Te", "9d", 0.5, 0, 0.5], ["S", "9e", 0.5, 0, 0]]}}, "values": {"formation_energy_eV_per_atom": -1.772, "energy_above_hull_meV_per_atom": 23, "cohesive_energy_eV_per_atom": 5.34, "band_gap_eV": 0.0, "states_at_fermi_level_per_eV_per_atom": 0.26, "unenhanced_sommerfeld_coefficient_mJ_per_K2_per_mol_of_atoms": 0.61, "density_g_per_cm3": 5.65, "volume_Å3_per_atom": 25.47, "magnetic_order": "none", "formation_energy_with_spin_orbit_eV_per_atom": -1.767, "band_gap_with_spin_orbit_eV": 0.0, "states_at_fermi_level_with_spin_orbit_per_eV_per_atom": 0.26, "dimensions_of_bonding": 3, "is_polar": false, "nearest_neighbours_Å": {"Y–S": 2.77, "Y–Ga": 2.8, "Y–Te": 3.1}, "neighbours": {"Y1": "3 S at 2.77 Å and 3 Te at 3.14 Å [YS₃Te₃ octahedron, angles 82 to 96°]", "Y2": "1 Ga at 2.80 Å, 2 S at 2.80 Å and 3 Te at 3.10 Å", "Ga": "6 Y at 2.80 Å [octahedron, angles 86 to 94°]", "Te1": "6 Y at 3.10 Å", "Te2": "6 Y (4 at 3.10 and 2 at 3.14 Å)", "S": "6 Y (2 at 2.77 and 4 at 2.80 Å)"}, "shortest_distances_of_other_pairs_Å": {"Y–Y": 3.77}, "lowest_mixture_of_other_formulas": [{"formula": "Y6GaTe5", "space_group": "C2/m", "share_of_atoms": 0.375, "formation_energy_eV_per_atom": -1.497, "structure_is_from": "Alexandria"}, {"formula": "Y2TeS", "space_group": "P6_3/mmc", "share_of_atoms": 0.375, "formation_energy_eV_per_atom": -1.982, "structure_is_by_analogy": true}, {"formula": "Y4GaS3", "space_group": "I4/mmm", "share_of_atoms": 0.25, "formation_energy_eV_per_atom": -1.961, "structure_is_from": "Alexandria"}], "energy_above_that_mixture_meV_per_atom": 23}, "notes_on_the_results": {"notes": ["Through its 3 Te and 3 S, Y1 shares edges with 12 Y, and corners with 6 Y (Y–S/Te–Y 180°). Through its 3 Te and 2 S, Y2 shares edges with 8 Y, and corners with 9 Y (Y–S/Te–Y 83 to 180°). That count leaves out Ga.", "The formation energy is relative to hcp Y (ferromagnetic in r²SCAN+rVV10, unlike the real metal; the moments lower that metal by about 40 meV per Y atom), α-Ga, trigonal Te and orthorhombic S₈.", "No lower state came from starting with parallel spins."], "on_the_method": {"known_error": "On compounds with a large volume per atom in our tests, it missed measured formation enthalpies by 0.06 eV per atom and volumes by 1.7% on average. Its competing phases and elements may have used any of our builds. Put on one zero, their energies agreed within 0.13 meV per atom in nine of ten, but about one magnetic run in fifty ended in another state."}}, "run_times": {"relaxation_and_ground_state": ["The learned potential PET-MAD, first guess at the structure, which DFT may not use (16 atoms): 17 s on 4 vCPUs (AMD EPYC).", "r²SCAN+rVV10 single point, 2 runs (16 atoms): 13 s (108 k-points, light settings) and 27 s (3×3×3 k-mesh, spin-polarised) on 4 vCPUs (AMD EPYC).", "r²SCAN+rVV10 single point, 3 runs (16 atoms): from 9 s (108 k-points, spin-polarised, light settings) to 16 s (8×8×8 k-mesh) on 16 vCPUs (AMD EPYC), summing to 36 s.", "r²SCAN+rVV10 relaxation (16 atoms, 98 k-points, 6 steps): 12 s on 16 vCPUs (AMD EPYC).", "r²SCAN+rVV10 single point with band energies (16 atoms, 5×5×5 k-mesh, bands at 65 k-points): 14 s on 16 vCPUs (AMD EPYC).", "r²SCAN+rVV10 single point with density of states (16 atoms, 4×4×4 k-mesh, 8×8×8 k-mesh for the density of states): 12 s on 16 vCPUs (AMD EPYC).", "r²SCAN+rVV10+SOC single point with density of states (16 atoms, 4×4×4 k-mesh, 8×8×8 k-mesh for the density of states): 43 s on 16 vCPUs (AMD EPYC).", "Together these used 35 vCPU-minutes."]}}